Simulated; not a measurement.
{"subject": "A step of wet etching: the Al–O bond of AlF₂(H₂O)–OAl(OH)₂(H₂O), attacked in water by H₂O₂, keeping its O–O bond, with 3 further water molecules", "context": "The cluster is a free molecule that stands for one site of Al₂O₃, with no lattice to hold it. A metal starts with at most four neighbours here, fewer than it has in many solids, and so may react far more easily than its film. Its levels include its uptake of water, which is taken to be fast, so they aren't like for like with a nonmetal's. It can take up only the case's own few waters, which it shares with any second metal, so it may still have too few. The etchant is met in peroxide baths. Clusters and etchants are crossed systematically, so this needn't be a workable etch, and one step's rate isn't a film's etch rate.", "cluster_smiles": "[OH][Al]([OH])(<-[OH2])[O:2][Al:1](<-[OH2])([F])[F]", "etchant_smiles": "[OH:3]O", "numbered_atoms": "1 is the centre, 2 leaves it, and 3 or an atom like it attacks. Protons on N, O, S and halogens are free to move, so the names are of the starting forms.", "total_charge": 0, "method": {"search": "A learned potential (OrbMol-v2), with a correction for the solvent that we fitted to DFT, searched at random for the complexes, intermediates and saddles, with protons passing directly or by way of the other molecules. It kept only paths on which the named etchant breaks the named bond, though a water may bind the centre too, and which leave the cluster's other bonds whole. So an attack by another of the molecules, on another bond or on a capping group may be faster. It also left out structures with a further bridge to a metal, which can be much lower. Most of that search ran on a quicker network that we taught to copy the potential, which then refined the lowest. A second search tried more of the waters on each metal, and other ways of sharing them and their protons, at the minima and saddles of the likelier paths, and a third did so again at those that then seemed to decide the barrier. DFT converged those that seemed clearly lower, and ωB97M-V chose among them. B3LYP-D4 binds each of a metal's ligands about 10 kJ/mol more weakly than ωB97M-V. That, and its liking for H₃O⁺, were then allowed for in choosing those forms, the paths and the side wells. All structures are closed shells, so no path by way of radicals, or of the solid's own electrons and holes, was searched.", "structures_and_vibrations": "B3LYP-D4 in PySCF, in a C-PCM continuum of water with SMD's radii (but at least 2 Å for metals), then converged the lowest candidates, followed each saddle downhill to both its ends by relaxations in short steps, and gave the vibrations, by differences of its forces. Its basis is def2-SVP on H to F, and def2-TZVP on heavier atoms without the main groups' f functions, with diffuse functions on N, chalcogens and halogens. Every structure, vibration and energy here is from DFT or beyond. ", "energies": "Final energies are single points by PySCF, in the def2-TZVPD basis with density fitting, in SMD's continuum of water at 25 °C, with SMD18's radii for Br and I and at least 2 Å for each metal. Elements past Kr have def2's scalar-relativistic core potentials, and there is no other relativity, no spin–orbit coupling and no counterpoise correction. The second continuum is C-PCM, with 1.2 times the van der Waals radii (1.32 Å for H, and at least 2.4 Å for metals) and no surface tensions. The values in a vacuum are on the same structures. There most ions with two or more negative charges don't bind their last electrons, which only the basis holds in. CCSD(T) is a composite estimate of its basis limit in a vacuum, with ωB97M-V's solvation energy added: Hartree–Fock in quadruple zeta, MP2's correlation extrapolated from triple and quadruple zeta (both by PySCF), and Psi4's DLPNO-CCSD(T) less its local MP2 in triple zeta, with its normal cut-offs, but for a tight one on pairs and looser ones on triples. The bases are jun-cc-pV(n+d)Z for H, B to F and Al to Cl, cc-pwCVnZ for the d block, and aug-cc-pwCVnZ less its highest diffuse shell for the heavier p block, with core potentials from Cu on. The d block's outer cores and the heavier p block's d shells are correlated, and other cores are frozen. On 14 small reactions of ours, the local approximation was 0.014 eV (0.6% of their mean size) from canonical CCSD(T) on average, and at most 0.04 eV (3%), and bound every complex a little too weakly.", "charges_and_bond_orders": "Charges, Wiberg's bond orders (both in intrinsic atomic orbitals) and frontier levels are ωB97M-V's in SMD. Atoms are numbered by their lines in that point's own structure, and angles are in degrees.", "free_energies": "A free energy adds to each method's energy the zero-point and thermal terms of a rigid rotor and harmonic oscillator, with Grimme's free-rotor entropy for soft modes, at 1 mol/L. Each state is the lowest arrangement that was found for it, with no symmetry number or entropy of conformers, so values are for one bond. Changes of conformer and of hydrogen bonds, the moves of protons away from an intermediate's centre or within the reactants' and products' complexes, and a metal's uptake of water are all taken to be fast.", "barriers_and_rates": "The barrier is the largest rise in free energy along the path, from the separate reactants, their complex, or any intermediate that is reached before that rise's top. B3LYP-D4, with estimated thermal terms, judges which minima off the path are so reached. But where such a minimum seemed deep enough to raise the barrier, and its way in lay within about 30 kJ/mol of that top, ωB97M-V at 25 °C settles it for all methods. Every method's barrier is along the path that is lowest by ωB97M-V, which needn't be its own lowest. Rates are Eyring's, with no tunnelling or recrossing. The continuum is that of pure water at 25 °C at every temperature, which is a rough stand-in for a hot or concentrated bath, and its own entropy is counted in the energy. Bringing molecules together costs a gas's entropy here, so a barrier from the separate reactants probably grows too fast with temperature, by roughly 15 kJ/mol in 100 K, and these rates give no reliable activation energy."}, "known_errors": "These calculations missed their check against measurements, in every method. On 31 measured rates of molecules in water, ωB97M-V's barriers are 13 kJ/mol (17%) off on average, which is over a hundredfold in rate. It orders 49 of 53 clearly different pairs of molecules' rates rightly, but its differences are about as far off as the measured ones are large. Against 19 etch rates of Si, Ge and their compounds, each taken as one site's barrier, it's 27 kJ/mol (30%) off, and orders only 16 of 21 clear pairs rightly, so it doesn't predict selectivities. Its 22 activation energies are 30 kJ/mol (51%) too low on average. No molecule tested an oxidation, fluoride's attack on Si, or any bond of Si or Ge but Si–O, and nothing tested HfO₂, ZrO₂, a low-k film or any III–V compound but AlN. For metals, ωB97M-V's barriers are 15 kJ/mol (29%) too low on average for eight exchanges on dissolved Al and Ga. Against nine etch rates of metals' oxides they are 44 (54%) too low, and order only 8 of 14 clear pairs rightly. In our own tests, three new searches in place of the one, with an earlier and less thorough way of following them up, moved 102 barriers by 4 kJ/mol (6%) on average, 13 of them by over 10, and by at most 26. Converging and vibrating the structures again in a triple-zeta basis on every atom moved 21 smaller cases' barriers by 1.2 kJ/mol (1.4%) on average, and by at most 4. The forces leave out the grid's response. Adding it, on a finer grid, moved 34 structures' free energies by 0.3 kJ/mol on average (0.4% of a typical barrier), and by at most 3.", "separate_reactants": {"about": "The zero of every level is the cluster alone at 1 mol/L, and the etchant together with its waters at 1 mol/L, each in the continuum. The cluster's form has OH(Al) and OH(Al)(Al) in place of the named form's O(Al)(Al) and OH₂(Al), since none was found that is clearly lower by ωB97M-V. Its metal has taken up no more water there, so the other levels include any that it then binds.", "cluster": {"centre": "Al6", "centre's_charge": 1.68, "centre's_neighbours": [{"atoms": "Al6–O5", "group": "OH(Al), which leaves", "length_ang": 1.817, "bond_order": 0.43, "charge": -0.9, "hydrogen_bonds_accepted": 0}, {"atoms": "Al6–O7", "group": "OH", "length_ang": 1.753, "bond_order": 0.56, "charge": -0.91, "hydrogen_bonds_accepted": 1, "angle_from_the_leaving_atom": 101}, {"atoms": "Al6–F8", "group": "F", "length_ang": 1.693, "bond_order": 0.57, "charge": -0.66, "hydrogen_bonds_accepted": 0, "angle_from_the_leaving_atom": 108}, {"atoms": "Al6–F9", "group": "F", "length_ang": 1.693, "bond_order": 0.57, "charge": -0.66, "hydrogen_bonds_accepted": 0, "angle_from_the_leaving_atom": 110}], "highest_filled_eV": -11.103, "lowest_empty_eV": 0.405}, "etchant_with_its_waters": {"molecules": "H₂O₂ + 3 H₂O", "highest_filled_eV": -10.452}}, "mechanism": "binding first: the metal takes a new group, beside its waters or in place of one, and the bond breaks afterwards", "lowest_path_found": [{"point": "the reactants' complex", "molecules": "Al₂H₁₀O₇F₂ + H₂O₂ + H₂O", "free_energy_at_25_C_kJ_per_mol": {"ωB97M-V": -36.8, "PBE0-D3(BJ)": -28.9, "r²SCAN-D4": -45.6, "LC-ωPBE-D3(BJ)": -32.3, "ωB97M-V in C-PCM": -44.1}, "energy_without_thermal_terms_by_ωB97M-V_kJ_per_mol": -116.1, "centre": "Al6", "centre's_charge": 1.52, "centre's_neighbours": [{"atoms": "Al6–O5", "group": "OH(Al), which leaves", "length_ang": 1.915, "bond_order": 0.36, "charge": -0.89, "hydrogen_bonds_accepted": 0}, {"atoms": "Al6–O3", "group": "OH₂", "length_ang": 2.005, "bond_order": 0.31, "charge": -0.69, "hydrogen_bonds_accepted": 0, "angle_from_the_leaving_atom": 85}, {"atoms": "Al6–O7", "group": "OH₂", "length_ang": 1.957, "bond_order": 0.34, "charge": -0.72, "hydrogen_bonds_accepted": 0, "angle_from_the_leaving_atom": 85}, {"atoms": "Al6–F8", "group": "F", "length_ang": 1.754, "bond_order": 0.49, "charge": -0.69, "hydrogen_bonds_accepted": 0, "angle_from_the_leaving_atom": 171}, {"atoms": "Al6–F9", "group": "F", "length_ang": 1.786, "bond_order": 0.44, "charge": -0.65, "hydrogen_bonds_accepted": 1, "angle_from_the_leaving_atom": 89}, {"atoms": "Al6–O12", "group": "OH₂", "length_ang": 1.933, "bond_order": 0.37, "charge": -0.73, "hydrogen_bonds_accepted": 0, "angle_from_the_leaving_atom": 94}]}, {"point": "saddle 1", "what": "Between the two ends of its descents, Al6–O11 forms.", "unstable_mode_per_cm": "53i", "that_mode_mostly_changes": ["Al6–O11"], "free_energy_at_25_C_kJ_per_mol": {"ωB97M-V": -4.0, "PBE0-D3(BJ)": 4.1, "r²SCAN-D4": -12.3, "LC-ωPBE-D3(BJ)": 2.4, "ωB97M-V in C-PCM": -15.6}, "energy_without_thermal_terms_by_ωB97M-V_kJ_per_mol": -82.8, "centre": "Al6", "centre's_charge": 1.55, "centre's_neighbours": [{"atoms": "Al6–O5", "group": "OH(Al), which leaves", "length_ang": 1.853, "bond_order": 0.41, "charge": -0.92, "hydrogen_bonds_accepted": 0}, {"atoms": "Al6–O7", "group": "OH₂", "length_ang": 1.911, "bond_order": 0.38, "charge": -0.72, "hydrogen_bonds_accepted": 0, "angle_from_the_leaving_atom": 89}, {"atoms": "Al6–F8", "group": "F", "length_ang": 1.719, "bond_order": 0.54, "charge": -0.67, "hydrogen_bonds_accepted": 0, "angle_from_the_leaving_atom": 100}, {"atoms": "Al6–F9", "group": "F", "length_ang": 1.76, "bond_order": 0.47, "charge": -0.65, "hydrogen_bonds_accepted": 1, "angle_from_the_leaving_atom": 158}, {"atoms": "Al6–O11", "group": "OH(O)", "length_ang": 2.699, "bond_order": 0.12, "charge": -0.4, "hydrogen_bonds_accepted": 0, "angle_from_the_leaving_atom": 84}, {"atoms": "Al6–O13", "group": "OH₂", "length_ang": 1.938, "bond_order": 0.36, "charge": -0.71, "hydrogen_bonds_accepted": 0, "angle_from_the_leaving_atom": 86}]}, {"point": "intermediate 1", "what": "an intermediate with the bond whole, and a new group other than water on the metal", "molecules": "Al₂H₁₀O₈F₂ + 2 H₂O", "free_energy_at_25_C_kJ_per_mol": {"ωB97M-V": -27.5, "PBE0-D3(BJ)": -23.2, "r²SCAN-D4": -39.8, "LC-ωPBE-D3(BJ)": -24.6, "ωB97M-V in C-PCM": -45.2}, "energy_without_thermal_terms_by_ωB97M-V_kJ_per_mol": -102.2, "centre": "Al6", "centre's_charge": 1.51, "centre's_neighbours": [{"atoms": "Al6–O5", "group": "OH(Al), which leaves", "length_ang": 1.901, "bond_order": 0.37, "charge": -0.89, "hydrogen_bonds_accepted": 0}, {"atoms": "Al6–O7", "group": "OH₂", "length_ang": 1.922, "bond_order": 0.36, "charge": -0.72, "hydrogen_bonds_accepted": 0, "angle_from_the_leaving_atom": 89}, {"atoms": "Al6–F8", "group": "F", "length_ang": 1.751, "bond_order": 0.49, "charge": -0.69, "hydrogen_bonds_accepted": 0, "angle_from_the_leaving_atom": 177}, {"atoms": "Al6–F9", "group": "F", "length_ang": 1.787, "bond_order": 0.44, "charge": -0.67, "hydrogen_bonds_accepted": 1, "angle_from_the_leaving_atom": 88}, {"atoms": "Al6–O11", "group": "OH(O)", "length_ang": 2.059, "bond_order": 0.3, "charge": -0.38, "hydrogen_bonds_accepted": 0, "angle_from_the_leaving_atom": 90}, {"atoms": "Al6–O14", "group": "OH₂", "length_ang": 1.929, "bond_order": 0.35, "charge": -0.73, "hydrogen_bonds_accepted": 0, "angle_from_the_leaving_atom": 88}]}, {"point": "saddle 2", "what": "Between the two ends of its descents, H17 moves from O13 to O4 and H25 moves from O11 to O13.", "unstable_mode_per_cm": "249i", "that_mode_mostly_changes": ["O4–H17", "O11–H25", "O13–H17", "O13–H25"], "free_energy_at_25_C_kJ_per_mol": {"ωB97M-V": -4.2, "PBE0-D3(BJ)": -1.1, "r²SCAN-D4": -23.7, "LC-ωPBE-D3(BJ)": -1.9, "ωB97M-V in C-PCM": -13.1}, "energy_without_thermal_terms_by_ωB97M-V_kJ_per_mol": -72.1, "centre": "Al6", "centre's_charge": 1.5, "centre's_neighbours": [{"atoms": "Al6–O5", "group": "OH(Al), which leaves", "length_ang": 1.902, "bond_order": 0.38, "charge": -0.88, "hydrogen_bonds_accepted": 0}, {"atoms": "Al6–O7", "group": "OH₂", "length_ang": 1.994, "bond_order": 0.31, "charge": -0.71, "hydrogen_bonds_accepted": 0, "angle_from_the_leaving_atom": 89}, {"atoms": "Al6–F8", "group": "F", "length_ang": 1.777, "bond_order": 0.45, "charge": -0.65, "hydrogen_bonds_accepted": 1, "angle_from_the_leaving_atom": 95}, {"atoms": "Al6–F9", "group": "F", "length_ang": 1.755, "bond_order": 0.49, "charge": -0.69, "hydrogen_bonds_accepted": 0, "angle_from_the_leaving_atom": 93}, {"atoms": "Al6–O11", "group": "O(O)", "length_ang": 1.917, "bond_order": 0.4, "charge": -0.51, "hydrogen_bonds_accepted": 1, "angle_from_the_leaving_atom": 93}, {"atoms": "Al6–O14", "group": "OH₂", "length_ang": 2.022, "bond_order": 0.31, "charge": -0.69, "hydrogen_bonds_accepted": 0, "angle_from_the_leaving_atom": 175}], "other_changing_bonds": [{"atoms": "O4–H17", "length_ang": 1.365, "bond_order": 0.29}, {"atoms": "O11–H25", "length_ang": 1.346, "bond_order": 0.29}, {"atoms": "O13–H17", "length_ang": 1.097, "bond_order": 0.54}, {"atoms": "O13–H25", "length_ang": 1.101, "bond_order": 0.54}]}, {"point": "intermediate 2", "what": "an intermediate with the bond whole, and a new group other than water on the metal", "molecules": "Al₂H₁₂O₉F₂ + H₂O", "free_energy_at_25_C_kJ_per_mol": {"ωB97M-V": -24.5, "PBE0-D3(BJ)": -10.5, "r²SCAN-D4": -36.2, "LC-ωPBE-D3(BJ)": -18.0, "ωB97M-V in C-PCM": -32.0}, "energy_without_thermal_terms_by_ωB97M-V_kJ_per_mol": -106.4, "centre": "Al6", "centre's_charge": 1.49, "centre's_neighbours": [{"atoms": "Al6–O5", "group": "OH(Al), which leaves", "length_ang": 1.913, "bond_order": 0.38, "charge": -0.88, "hydrogen_bonds_accepted": 0}, {"atoms": "Al6–O7", "group": "OH₂", "length_ang": 1.969, "bond_order": 0.33, "charge": -0.73, "hydrogen_bonds_accepted": 0, "angle_from_the_leaving_atom": 91}, {"atoms": "Al6–F8", "group": "F", "length_ang": 1.781, "bond_order": 0.45, "charge": -0.65, "hydrogen_bonds_accepted": 1, "angle_from_the_leaving_atom": 92}, {"atoms": "Al6–F9", "group": "F", "length_ang": 1.781, "bond_order": 0.46, "charge": -0.66, "hydrogen_bonds_accepted": 1, "angle_from_the_leaving_atom": 93}, {"atoms": "Al6–O11", "group": "O(O)", "length_ang": 1.905, "bond_order": 0.41, "charge": -0.56, "hydrogen_bonds_accepted": 1, "angle_from_the_leaving_atom": 92}, {"atoms": "Al6–O13", "group": "OH₂", "length_ang": 2.008, "bond_order": 0.31, "charge": -0.69, "hydrogen_bonds_accepted": 0, "angle_from_the_leaving_atom": 176}]}, {"point": "saddle 3", "what": "Between the two ends of its descents, Al6–O5 breaks.", "unstable_mode_per_cm": "111i", "that_mode_mostly_changes": ["O5–Al6"], "free_energy_at_25_C_kJ_per_mol": {"ωB97M-V": 22.4, "PBE0-D3(BJ)": 33.5, "r²SCAN-D4": 10.0, "LC-ωPBE-D3(BJ)": 30.2, "ωB97M-V in C-PCM": 12.7}, "energy_without_thermal_terms_by_ωB97M-V_kJ_per_mol": -65.9, "centre": "Al6", "centre's_charge": 1.52, "centre's_neighbours": [{"atoms": "Al6–O5", "group": "OH(Al), which leaves", "length_ang": 2.7, "bond_order": 0.12, "charge": -0.9, "hydrogen_bonds_accepted": 1}, {"atoms": "Al6–O7", "group": "OH₂", "length_ang": 1.919, "bond_order": 0.37, "charge": -0.73, "hydrogen_bonds_accepted": 0, "angle_from_the_leaving_atom": 91}, {"atoms": "Al6–F8", "group": "F", "length_ang": 1.726, "bond_order": 0.52, "charge": -0.68, "hydrogen_bonds_accepted": 0, "angle_from_the_leaving_atom": 175}, {"atoms": "Al6–F9", "group": "F", "length_ang": 1.759, "bond_order": 0.47, "charge": -0.64, "hydrogen_bonds_accepted": 1, "angle_from_the_leaving_atom": 78}, {"atoms": "Al6–O10", "group": "O(O)", "length_ang": 1.845, "bond_order": 0.48, "charge": -0.58, "hydrogen_bonds_accepted": 1, "angle_from_the_leaving_atom": 73}, {"atoms": "Al6–O12", "group": "OH₂", "length_ang": 1.959, "bond_order": 0.34, "charge": -0.7, "hydrogen_bonds_accepted": 0, "angle_from_the_leaving_atom": 81}]}, {"point": "the products' complex", "molecules": "AlH₇O₅F₂ + AlH₅O₄ + H₂O", "free_energy_at_25_C_kJ_per_mol": {"ωB97M-V": -2.0, "PBE0-D3(BJ)": 3.7, "r²SCAN-D4": -15.9, "LC-ωPBE-D3(BJ)": 3.4, "ωB97M-V in C-PCM": -14.0}, "energy_without_thermal_terms_by_ωB97M-V_kJ_per_mol": -75.8, "centre": "Al6", "centre's_charge": 1.5, "centre's_neighbours": [{"atoms": "Al6–O5", "group": "OH₂(Al), which leaves", "length_ang": 3.85, "bond_order": 0, "charge": -0.77, "hydrogen_bonds_accepted": 0}, {"atoms": "Al6–O7", "group": "OH₂", "length_ang": 1.934, "bond_order": 0.36, "charge": -0.72, "hydrogen_bonds_accepted": 0}, {"atoms": "Al6–F8", "group": "F", "length_ang": 1.772, "bond_order": 0.45, "charge": -0.65, "hydrogen_bonds_accepted": 1}, {"atoms": "Al6–F9", "group": "F", "length_ang": 1.755, "bond_order": 0.48, "charge": -0.7, "hydrogen_bonds_accepted": 0}, {"atoms": "Al6–O11", "group": "O(O)", "length_ang": 1.904, "bond_order": 0.42, "charge": -0.54, "hydrogen_bonds_accepted": 1}, {"atoms": "Al6–O12", "group": "OH₂", "length_ang": 2.012, "bond_order": 0.31, "charge": -0.69, "hydrogen_bonds_accepted": 0}, {"atoms": "Al6–O14", "group": "OH₂", "length_ang": 1.979, "bond_order": 0.32, "charge": -0.72, "hydrogen_bonds_accepted": 0}]}], "barrier": {"at_25_C_kJ_per_mol": {"ωB97M-V": 59.2, "PBE0-D3(BJ)": 62.3, "r²SCAN-D4": 55.6, "LC-ωPBE-D3(BJ)": 62.5, "ωB97M-V in C-PCM": 57.9}, "range_over_the_methods_kJ_per_mol": 6.9, "that_range_as_percent_of_ωB97M-V's_barrier": 12, "by_ωB97M-V_it_runs": "from the reactants' complex to saddle 3", "its_parts_by_ωB97M-V_kJ_per_mol": {"energy_in_a_vacuum": 20.6, "the_continuum": 29.7, "zero_point_energy": 2.3, "thermal_enthalpy": -5.4, "minus_T_times_entropy": 12.0}, "the_same_rise_by_the_structures'_B3LYP-D4_kJ_per_mol": 64.8}, "rates": [{"celsius": 25, "barrier_by_ωB97M-V_kJ_per_mol": 59.2, "log10_of_the_rate_per_second_with_1_mol_per_L_of_etchant": {"ωB97M-V": 2.4, "PBE0-D3(BJ)": 1.9, "r²SCAN-D4": 3.1, "LC-ωPBE-D3(BJ)": 1.8, "ωB97M-V in C-PCM": 2.7}}, {"celsius": 80, "barrier_by_ωB97M-V_kJ_per_mol": 61.2, "log10_of_the_rate_per_second_with_1_mol_per_L_of_etchant": {"ωB97M-V": 3.8, "PBE0-D3(BJ)": 3.4, "r²SCAN-D4": 4.4, "LC-ωPBE-D3(BJ)": 3.3, "ωB97M-V in C-PCM": 4.0}}], "net_reaction": {"about": "That bond's reaction with the neutral reagent, between separate molecules in the continuum with no explicit water, each at 1 mol/L but for water, which is pure. The form of [OH][Al]([OH])(<-[OH2])[O][Al](<-[OH2])([F])[F] that is used has OH(Al) and OH(Al)(Al) in place of the named form's O(Al)(Al) and OH₂(Al), since none was found that is clearly lower by ωB97M-V. Against eight measured equilibria, ωB97M-V's net reactions are 28 kJ/mol (109%) too favourable for the four in which HF replaces a borate's OH, and 6 (47%) off on average for the rest.", "smiles": "OO + [OH][Al]([OH])(<-[OH2])[O][Al](<-[OH2])([F])[F] >> O[O][Al](<-[OH2])([F])[F] + [OH][Al]([OH])([OH])<-[OH2]", "free_energy_at_25_C_kJ_per_mol": {"ωB97M-V": 54.5, "PBE0-D3(BJ)": 62.4, "r²SCAN-D4": 58.9, "LC-ωPBE-D3(BJ)": 60.5, "CCSD(T)": 52.6, "ωB97M-V in C-PCM": 65.3}, "energy_without_thermal_terms_by_ωB97M-V_kJ_per_mol": 69.7}, "other_saddles_or_held_points": {"about": "These are the structures' own B3LYP-D4 energies, with no thermal terms, above the reactants' complex. None is on the paths above.", "list": [{"between": ["the products' complex", "intermediate 1"], "is_a_saddle": true, "energy_kJ_per_mol": 64.4, "changing_bonds_ang": ["O–H 1.05", "O–Al 2.73", "O–H 1.47"]}]}, "starts_in_the_search": 10654, "series": ["MF₂(H₂O)–OM(OH)₂(H₂O), in which what changes is the element M", "AlF₂(H₂O)–OAl(OH)₂(H₂O) with each etchant"], "structures_ang": {"the separate cluster": ["O 0.246 2.043 1.744", "Al 0.892 0.700 0.873", "O 0.935 1.002 -0.944", "O 2.445 0.309 1.514", "O -0.216 -0.752 0.807", "Al -1.362 -1.384 -0.453", "O -0.749 -0.586 -1.889", "F -1.219 -3.070 -0.473", "F -2.950 -0.953 -0.053", "H -0.648 2.347 1.539", "H 0.955 1.908 -1.293", "H -0.199 -1.282 1.624", "H 2.963 -0.393 1.098", "H -1.347 -0.319 -2.601", "H 0.253 0.431 -1.492"], "the reactants' complex": ["O 1.168 2.322 0.156", "Al 0.278 1.337 1.306", "O 0.310 -2.966 1.114", "O -1.479 1.302 1.035", "O 0.716 -0.356 0.851", "Al 0.046 -1.658 -0.382", "O -1.716 -1.205 0.340", "F -0.700 -2.966 -1.282", "F 1.713 -1.944 -0.953", "O 2.090 1.099 -1.938", "O 3.147 0.250 -1.440", "O -0.194 -0.367 -1.802", "O -2.074 1.501 -1.602", "O 0.743 1.758 2.931", "H 2.669 -0.596 -1.238", "H -0.168 -3.806 1.019", "H 1.808 1.631 -1.122", "H -2.059 1.715 1.690", "H -2.472 -1.403 -0.234", "H 0.143 -2.655 2.019", "H 0.618 0.173 -1.981", "H 1.240 3.279 0.263", "H 1.634 -0.577 1.072", "H -0.952 0.287 -1.764", "H -2.977 1.187 -1.759", "H -1.979 1.552 -0.618", "H -1.811 -0.254 0.654", "H 0.255 1.362 3.666"], "saddle 1": ["O -0.002 2.456 0.343", "Al 0.019 1.137 1.535", "O 0.848 1.475 3.026", "O -1.567 0.456 1.871", "O 0.821 -0.107 0.493", "Al 1.065 -0.356 -1.327", "O -0.174 -1.810 -1.254", "F 2.558 -1.207 -1.324", "F 0.748 -0.220 -3.053", "O -1.258 1.495 -2.882", "O -1.270 0.982 -1.535", "O 0.859 -2.412 1.876", "O 1.704 1.473 -1.354", "O -1.689 -1.994 0.862", "H -0.150 3.371 0.615", "H 1.692 1.944 2.988", "H -0.511 0.970 -3.256", "H -2.006 0.650 2.709", "H -0.648 -2.033 -2.071", "H -0.821 -1.896 -0.481", "H 1.348 -3.134 1.452", "H -0.987 1.758 -0.985", "H 0.937 -0.966 0.988", "H -0.080 -2.562 1.636", "H 1.734 1.904 -2.223", "H 1.177 2.074 -0.741", "H -1.762 -1.081 1.272", "H -2.583 -2.365 0.820"], "intermediate 1": ["O 2.393 1.459 0.708", "Al 0.646 1.405 0.883", "O -0.007 1.689 2.485", "O -0.170 2.325 -0.387", "O 0.239 -0.307 0.499", "Al -0.797 -1.301 -0.747", "O -2.314 -1.131 0.422", "F -1.754 -2.151 -1.942", "F -0.155 -2.785 0.013", "O 1.421 -2.723 -2.039", "O 0.836 -1.407 -1.996", "O 2.903 0.036 -1.502", "O -2.424 0.520 2.441", "O -1.187 0.357 -1.652", "H -0.817 1.224 -1.260", "H 0.074 2.562 2.893", "H -2.568 0.043 3.272", "H -0.843 2.967 -0.117", "H -3.197 -1.149 0.023", "H -2.339 -0.487 1.204", "H 1.052 -3.104 -1.205", "H 0.702 -0.950 1.058", "H 3.666 -0.539 -1.339", "H 2.792 0.579 -0.670", "H 1.640 -0.809 -1.760", "H -1.548 0.985 2.547", "H 2.850 2.307 0.784", "H -1.092 0.386 -2.616"], "saddle 2": ["O -0.772 -2.509 -0.635", "Al -1.765 -1.086 -0.333", "O -3.324 -1.214 -1.103", "O -1.834 -0.810 1.425", "O -0.820 0.265 -1.066", "Al 0.909 1.001 -0.776", "O 1.554 0.004 -2.379", "F 0.506 1.770 0.774", "F 0.587 2.389 -1.800", "O 1.728 -1.751 -0.490", "O 1.499 -0.518 0.234", "O -1.862 1.886 1.991", "O 0.420 -1.203 2.315", "O 2.807 1.682 -0.614", "H 0.618 -0.583 3.037", "H -4.017 -0.591 -0.848", "H -0.620 -1.044 2.003", "H -2.021 0.125 1.678", "H 1.819 -0.884 -2.030", "H 2.330 0.376 -2.826", "H 0.796 -2.143 -0.547", "H -1.279 0.736 -1.778", "H -0.999 1.927 1.513", "H -2.475 2.409 1.453", "H 0.966 -0.873 1.418", "H -0.986 -3.329 -0.169", "H 3.323 1.322 0.127", "H 2.912 2.647 -0.576"], "intermediate 2": ["O -0.938 2.208 0.568", "Al 0.344 1.086 1.539", "O 1.021 2.418 2.463", "O -0.993 0.045 2.125", "O 0.867 0.502 -0.117", "Al -0.114 -0.397 -1.492", "O -1.404 -1.073 -0.166", "F 0.854 -1.879 -1.298", "F 0.893 0.275 -2.798", "O -1.009 2.032 -2.648", "O -1.358 1.038 -1.641", "O 1.763 -0.076 2.268", "O -1.225 -1.412 -2.822", "O 1.579 -2.473 1.204", "H -1.207 1.792 -0.339", "H 0.598 3.278 2.343", "H -0.161 1.669 -2.991", "H -0.749 -0.627 2.776", "H -2.338 -1.018 -0.423", "H 2.399 -2.988 1.167", "H 1.742 -1.026 1.932", "H -1.752 2.449 1.037", "H 1.800 0.250 -0.163", "H 1.883 -0.105 3.230", "H -0.767 -2.096 -3.337", "H -1.726 -0.877 -3.460", "H -1.335 -0.696 0.780", "H 1.333 -2.298 0.263"], "saddle 3": ["O -2.545 -0.559 -0.419", "Al -0.819 -1.491 -0.608", "O -1.548 -2.667 -1.690", "O -0.762 -1.702 1.175", "O -0.010 -0.005 -1.203", "Al 1.685 1.056 0.611", "O 0.866 0.041 2.019", "F 2.790 1.845 1.675", "F 2.577 -0.348 0.038", "O 0.175 2.117 0.601", "O -0.265 2.511 -0.729", "O 2.279 2.026 -0.984", "O -2.222 1.281 1.409", "O 1.013 -2.363 -0.701", "H -2.938 -0.202 -1.231", "H -0.956 -3.320 -2.083", "H -1.600 -1.596 1.645", "H 0.634 -0.130 -1.913", "H 1.493 -0.389 2.622", "H 0.182 -0.688 1.735", "H -1.305 1.615 1.192", "H -0.406 1.599 -1.123", "H 2.653 1.514 -1.720", "H 1.492 2.506 -1.334", "H -2.799 2.058 1.360", "H -2.510 0.197 0.251", "H 1.708 -1.726 -0.399", "H 1.140 -3.180 -0.193"], "the products' complex": ["O 1.884 -1.796 1.061", "Al 1.866 -0.200 1.799", "O 3.151 0.269 2.869", "O 0.298 0.046 2.567", "O 1.888 0.805 0.261", "Al -1.664 -0.055 -0.949", "O -1.654 -0.416 0.951", "F -1.279 1.654 -0.675", "F -3.410 0.124 -0.980", "O 0.638 -1.740 -1.278", "O 0.198 -0.356 -1.203", "O -1.733 0.188 -2.945", "O 0.664 3.124 0.373", "O -1.893 -2.002 -1.214", "H 1.744 -2.573 1.619", "H 4.065 0.189 2.565", "H -2.399 -2.283 -1.993", "H -0.880 -0.208 1.583", "H 1.221 0.376 -0.416", "H -2.047 -1.251 1.246", "H 1.089 -1.871 -0.387", "H 1.577 1.758 0.344", "H -2.437 0.755 -3.301", "H -0.906 0.462 -3.375", "H -0.115 2.686 -0.047", "H 0.944 3.811 -0.251", "H 0.156 0.840 3.101", "H -0.962 -2.335 -1.324"]}, "run_times": ["search by a learned potential (OrbMol-v2) plus a model of solvation (28 atoms): 854 s on 32 vCPUs (AMD EPYC).", "convergence of saddles, with the descents to their ends, by B3LYP-D4 in C-PCM water, in PySCF, 8 runs (28 atoms): 454 to 1,598 s each on 16 vCPUs (AMD EPYC, Intel Xeon).", "relaxation of the lowest candidates by B3LYP-D4 in C-PCM water, in PySCF, 8 runs (28 atoms): 223 to 1,831 s each on 16 vCPUs (AMD EPYC, Intel Xeon).", "search by a learned potential (OrbMol-v2) plus a model of solvation, 7 runs (13 to 28 atoms): 74 to 1,607 s each on 16 vCPUs (AMD EPYC, Intel Xeon).", "vibrations by B3LYP-D4 in C-PCM water, in PySCF, 9 runs (28 atoms): 576 to 1,144 s each on 32 vCPUs (AMD EPYC, Intel Xeon).", "def2-TZVPD single points in PySCF, in four functionals in SMD water, and in ωB97M-V also in C-PCM and a vacuum, 14 runs (28 atoms): 588 to 1,170 s each on 8 vCPUs (AMD EPYC, Intel Xeon).", "relaxation of the lowest candidates by B3LYP-D4 in C-PCM water, in PySCF, 2 runs (15 atoms): 231 to 440 s each on 8 vCPUs (AMD EPYC).", "vibrations by B3LYP-D4 in C-PCM water, in PySCF, 2 runs (15 atoms): 202 to 311 s each on 16 vCPUs (AMD EPYC).", "def2-TZVPD single points in PySCF, in four functionals in SMD water, and in ωB97M-V also in C-PCM and a vacuum, 6 runs (4 to 15 atoms): 22 to 401 s each on 4 vCPUs (AMD EPYC, Intel Xeon).", "relaxation of the lowest candidates by B3LYP-D4 in C-PCM water, in PySCF, 4 runs (4 to 13 atoms): 19 to 145 s each on 4 vCPUs (AMD EPYC).", "vibrations by B3LYP-D4 in C-PCM water, in PySCF, 4 runs (4 to 13 atoms): 13 to 184 s each on 4 vCPUs (AMD EPYC, Intel Xeon).", "search by a learned potential (OrbMol-v2) plus a model of solvation, 3 runs (4 to 10 atoms): 60 to 229 s each on 4 vCPUs (AMD EPYC, Intel Xeon)."]}